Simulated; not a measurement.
{"formula": "Ba2SiAs2", "space_group": "P2_1/c", "property": "band gap under pressure", "method": {"name": "r²SCAN+rVV10, from cells of slightly less and more volume with the shape and atoms relaxed, at 0 K", "program": "dft", "known_error": "In our tests of r²SCAN on nine mostly stiff crystals without moments, the gap's dE/d ln V was on average 1.0 eV from the measured one and its dE/dP 7 meV per GPa, though a soft crystal's error per GPa can be many times that."}, "caution": "Some of these results are doubtful; see the notes after them.", "structure": {"cell": {"a": 8.71, "b": 9.662, "c": 7.59, "beta": 106.39}, "sites": [["Ba", "4e", 0.0046, 0.1458, 0.2621], ["Ba", "4e", 0.4864, 0.6636, 0.104], ["Si", "4e", 0.3651, 0.0132, 0.965], ["As", "4e", 0.2408, 0.5936, 0.6614], ["As", "4e", 0.2454, 0.0969, 0.6733]], "relaxed_in": "r²SCAN+rVV10", "starting_structure": "a guess, made by putting other elements into another crystal's structure, and relaxing or resizing it with learned potentials"}, "values": {"gap_slope_with_pressure_meV_per_GPa": -14.4, "gap_slope_with_log_volume_eV": 0.58, "least_direct_gap_slope_with_log_volume_eV": 0.36, "hydrostatic_bulk_modulus_GPa": 40.2}, "ground_state": {"method": "r²SCAN+rVV10", "program": "dft", "energy_above_hull_meV_per_atom": 0, "band_gap_eV": 0.55, "magnetic_order": "none"}, "notes_on_the_results": {"notes": ["With 2% less and more volume (steps of 0.02 in ln V), and the shape and atoms relaxed, the pressure changes by +0.84 and −0.76 GPa, which is a bulk modulus of 40.2 GPa. Each 1% of volume changes a by 0.34%, b by 0.35% and c by 0.34%, and the angles too.", "The r²SCAN+rVV10 gap changes by −12 meV when squeezed and by +11 meV when stretched, so dE/d ln V is 0.58 eV and dE/dP is −14.4 meV per GPa.", "The least direct gap changes by −8 meV when squeezed and by +7 meV when stretched, so its dE/d ln V is 0.36 eV and its dE/dP is −9.0 meV per GPa.", "A slope of under 1 eV in the volume is within the method's error, so even its sign is unsure.", "The remaining notes are on the crystal's structure and ground state.", "At its size, the gap in r²SCAN+rVV10 is typically 20 to 40% too narrow, by our tests, and can be under half the real one."]}, "run_times": {"this_property": ["r²SCAN+rVV10 relaxation in a fixed cell, 7 runs (20 atoms, 72 k-points): from 19 s (3 steps) to 37 s (4 steps) on 16 vCPUs, summing to 3.5 min.", "r²SCAN+rVV10 single point with band energies, 3 runs (20 atoms, 40 k-points, bands at 58 k-points): 21 to 22 s each on 16 vCPUs (AMD EPYC), summing to 64 s.", "Together these used 73 vCPU-minutes."]}}